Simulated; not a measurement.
{"formula": "CoPtF6", "space_group": "R-3", "property": "magnetic ordering temperature, exchange couplings and magnons", "method": {"name": "r²SCAN+U (U = 2.3 eV on Co) fit to collinear orders' energies, with a classical Monte Carlo", "program": "The DFT code and UppASD 6.0.2", "known_error": "On oxides and fluorides with a U it was mostly too low, and came within a quarter of the measured ordering temperature for 7 of 9 in our first test but only 1 of 11 in a second, where it gave 0.1 to 2 times the measured one, and it was far too high for a ferromagnetic iodide."}, "notes": ["The couplings are from the energies of collinear orders, with the relaxed crystal held. 18 runs were made, in cells of up to 32 atoms. The k-meshes have 24 to 60 points.", "The Curie–Weiss temperature is much rougher than an ordering temperature, and can have the wrong sign where couplings compete.", "A coupling's neighbours are the number of such pairs that an atom of its first site has, on average.", "With the same couplings, quantum spins S would have mean-field and Curie–Weiss temperatures (S + 1)/S times as large as these classical ones.", "With a U the couplings and magnons may still be too strong. Classical spins order too low, which can hide that in the temperature.", "The values leave out spin–orbit coupling.", "The remaining notes are on the crystal's structure and ground state.", "In our tests on five chlorides and bromides, the gap in r²SCAN with a U was up to 1.5 eV too narrow. We have tested no fluoride, whose gap may be several eV too narrow.", "r²SCAN+U can choose the wrong magnetic order, or give one to a crystal that really has none."], "structure": {"cell": {"a": 4.995, "c": 13.691}, "sites": [["Co", "3a", 0, 0, 0], ["Pt", "3b", 0, 0, 0.5], ["F", "18f", 0.0087, 0.354, 0.2487]], "relaxed_in": "r²SCAN+U (U = 2.3 eV on Co)", "starting_structure": "a measured one from the Crystallography Open Database"}, "values": {"curie_temperature_K": 9.2, "mean_field_temperature_K": 11, "curie_weiss_temperature_K": 11, "model_keeps_the_order": true, "magnon_bandwidth_meV": 3.1, "spin_wave_stiffness_meV_Å2": 13, "exchange_stiffness_pJ_per_m": 0.16, "mean_spins_with_what_they_induce_μB": {"Co": 3.0}, "chief_couplings": [{"pair": "Co–Co", "distance_Å": 5.0, "neighbours": 6, "J_meV": 0.07}, {"pair": "Co–Co", "distance_Å": 5.4, "neighbours": 6, "J_meV": 0.13}, {"pair": "Co–Co", "distance_Å": 7.36, "neighbours": 6, "J_meV": 0.26}, {"pair": "Co–Co", "distance_Å": 8.65, "neighbours": 6, "J_meV": 0.0}, {"pair": "Co–Co", "distance_Å": 8.89, "neighbours": 6, "J_meV": 0.0}]}, "ground_state": {"method": "r²SCAN+U", "program": "dft", "energy_above_hull_meV_per_atom": 0, "magnetic_order": "ferromagnetic"}, "notes_on_the_results": {"notes": ["They are fitted to E = −Σ J e·e over pairs of unit vectors, so a positive J favours parallel spins. There are 6 couplings, out to 8.9 Å, which take in those of longer bonds. Of the couplings, 1 is too small to tell from none, and taken as none. The fit misses the energies by 0.00 meV per spin, where those energies span 2.3 meV per spin.", "All of one atom's couplings add up to: Co +2.76 meV.", "In the model this order is stable against every small turn, so no spiral, canting or other order lies lower.", "The magnons are from linear spin-wave theory without anisotropy. Their stiffness is the geometric mean of three principal values that run from 11 to 16 meV Å²."]}, "run_times": {"this_property": ["r²SCAN+U single point, 2 runs (16 atoms, 49 k-points, spin-polarised): 31 to 42 s each on 4 vCPUs (Intel Xeon).", "r²SCAN+U single point, 16 runs (spin-polarised): from 7 s (16 atoms, 54 k-points) to 45 s (32 atoms, 24 k-points) on 16 vCPUs, summing to 5.2 min.", "UppASD, classical Heisenberg Monte Carlo temperature scan with the model's ground state and spin waves (1 spin and 15 couplings per cell, supercells of some thousands of spins): 16 s on 16 vCPUs (Intel Xeon).", "Together these used 93 vCPU-minutes."]}}